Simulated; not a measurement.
{"formula": "TiCoSi", "space_group": "Pnma", "property": "surface energy and work function", "of": {"face": "(1 0 0)", "terminations": ["Co, with Si at 0.45 Å beneath it as cut", "Ti, with Ti at 0.13 Å beneath it as cut"]}, "method": {"name": "r²SCAN on a slab", "program": "dft", "known_error": "In our r²SCAN tests on four faces of Fe and Ni, work functions were 0.25 to 1.0 eV too low, and Fe's mean surface energy matched measurement; other magnets' are untested."}, "notes": ["The slab was started in the crystal's magnetic order, and no other was tried at the face.", "The surface stress is rough: in our test on one face of a metal, it went from 0.8 to 1.9 N/m with the mesh and the thickness.", "The moments are sizes, for each element's outermost atoms, however deep those lie. Each is within a sphere whose radius is about 0.4 of its atom's shortest bond, so a change in that bond at the face changes the value by that alone.", "The cut breaks 23.6 Ti–Co (2.66 to 2.92 Å), 19.6 Ti–Si (2.61 to 2.64 Å), 7.9 Co–Co (2.74 Å), 7.9 Co–Si (2.29 Å) and 7.9 Ti–Ti (3.13 Å) bonds per nm², for the two new faces together.", "The slab's two sides differ, so its energy and stress are their means, and any pair of numbers is in the order of the terminations.", "The slab is bare and stoichiometric. A learned potential (PET-OMat) chose its cut and starting positions, from which r²SCAN relaxed it, with its middle held. A reconstruction may have been missed, and no other thickness was tried.", "The remaining notes are on the crystal's structure and ground state.", "r²SCAN can give a metal moments that are too large, or that the real one lacks, and can choose the wrong order."], "caution": "The crystal's structure or ground state is in some doubt; see the notes after the results.", "structure": {"cell": {"a": 6.064, "b": 3.732, "c": 6.822}, "sites": [["Ti", "4c", 0.0109, 0.25, 0.1922], ["Co", "4c", 0.1498, 0.25, 0.5626], ["Si", "4c", 0.276, 0.25, 0.8856]], "relaxed_in": "r²SCAN", "starting_structure": "a calculated one from the Materials Project", "slab": {"atoms": 24, "thickness_A": 12.1, "surface_cell": {"a": 3.73, "b": 6.82, "gamma": 90.0}}}, "values": {"mean_surface_energy_J_per_m2": 2.6, "work_function_eV": [4.87, 3.48], "mean_tensile_surface_stress_averaged_over_directions_N_per_m": 1.4, "outer_atoms_move_out_from_slab_middle_A": [{"Co": -0.42}, {"Ti": -0.21}], "moment_within_spheres_of_topmost_atoms_μB": [{"Co": 1.13}, {"Co": 0.38}], "their_moment_within_spheres_in_the_crystal_μB": [{"Co": 0.67}, {"Co": 0.67}]}, "ground_state": {"method": "r²SCAN", "program": "dft", "energy_above_hull_meV_per_atom": 0, "magnetic_order": "ferromagnetic"}, "notes_on_the_results": {"notes": ["The remaining notes are on the crystal's structure and ground state.", "Learned potentials relaxed some other structures of this formula and put them higher, and DFT didn't calculate them, so one may still be lower."]}, "run_times": {"this_property": ["The learned potential PET-OMat, first guess at the structure, which DFT may not use (12 atoms): 10 s on 4 vCPUs (AMD EPYC).", "The learned potential PET-OMat, screening and relaxations of candidate slabs, 3 runs (at most 96 atoms): from 42 s (1 face) to 3.2 min (13 faces) on 16 vCPUs, summing to 4.8 min.", "r²SCAN relaxation in a fixed cell (36 atoms, 40 k-points, spin-polarised, cell with vacuum, 6 steps): 8 s on one H100 GPU.", "r²SCAN relaxation in a fixed cell, 4 runs (spin-polarised, cell with vacuum): from 69 s (24 atoms, 60 k-points, 6 steps) to 4.5 min (48 atoms, 30 k-points, 8 steps) on 16 vCPUs (AMD EPYC), summing to 9.1 min.", "r²SCAN single point, 2 runs (spin-polarised): 4 s (12 atoms, 1,350 k-points) and 7 s (36 atoms, 90 k-points, cell with vacuum) on one H100 GPU.", "r²SCAN single point, 6 runs (spin-polarised): from 33 s (12 atoms, 1,350 k-points) to 4.5 min (48 atoms, 60 k-points, cell with vacuum) on 16 vCPUs (AMD EPYC), summing to 11 min.", "r²SCAN single point (12 atoms, 1,320 k-points, spin-polarised): 2.7 min on 4 vCPUs (Intel Xeon Platinum 8488C).", "Together these used 6.7 vCPU-hours and 20 s of an H100.", "These runs were for 5 cuts of its faces together."]}}